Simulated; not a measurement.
{"formula": "CuScO2", "space_group": "R-3m", "property": "self-trapping of a carrier as a small polaron", "of": {"carrier": "electron"}, "method": {"name": "r²SCAN supercell at one k-point, searched from several distortions in PBEsol, with the carrier's self-interaction avoided by taking its energy from an orbital of the distorted, neutral cell and its forces from a run with a twentieth of it", "program": "VASP 6.6.1, with our DFT code for the permittivities", "known_error": "In 34 cases in oxides and halides, of which only three were free holes, it agreed with measurement on whether a carrier traps itself."}, "notes": ["A starting distortion around a single atom was calculated for Sc and Cu, and for no other element.", "The remaining notes are on the crystal's structure and ground state.", "r²SCAN binds monovalent Cu in oxides too weakly against divalent Cu and the metal, by about 0.1 eV for each Cu atom in our test against measurement. So it makes Cu₂O unstable against CuO and Cu, though the real one is stable.", "r²SCAN puts Cu's and Ag's filled d levels too high, so such a compound's gap is typically 0.8 to 1.5 eV too narrow, and can close."], "values": {"trapping_energy_eV": 0.0}, "structure": {"cell": {"a": 3.216, "c": 17.031}, "sites": [["Cu", "3a", 0, 0, 0], ["Sc", "3b", 0, 0, 0.5], ["O", "6c", 0, 0, 0.107]], "relaxed_in": "r²SCAN", "starting_structure": "a measured one from the Crystallography Open Database"}, "ground_state": {"method": "r²SCAN", "program": "our DFT code", "energy_above_hull_meV_per_atom": 12, "magnetic_order": "none"}, "notes_on_the_results": {"notes": ["The supercell has 60 atoms, and its images lie 9.6 Å apart. In that cell, at one mean-value k-point, away from Γ, VASP relaxed three starting distortions with PBEsol, in which none bound the electron, and then the likeliest of them with r²SCAN. In r²SCAN, at that k-point, the undistorted cell's lowest empty orbital is 70% on Sc, 21% on Cu and 9% on O, counting only what lies within spheres about the atoms, which would miss much of it if it is s-like.", "No self-trapped electron was found. From the likeliest starting structure it spread too far to count as localised in both functionals, even when the forces that it exerts on the atoms were artificially increased. So the trapping energy is given as 0. A large polaron, wider than the cell, isn't ruled out."]}, "run_times": {"this_property": ["Our DFT code, r²SCAN single point (4 atoms, 196 k-points): 3 s on 4 vCPUs (AMD EPYC).", "Our DFT code, r²SCAN DFPT Γ-point phonons, permittivity and Born charges with their ground state (4 atoms, 338 k-points, further k-points of its own for the field's response): 13 s on 4 vCPUs (AMD EPYC).", "pydefect, finite-size charge corrections: 3 s on 4 vCPUs (AMD EPYC)."]}}